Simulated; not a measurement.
{"formula": "CoSO4", "space_group": "Pnma", "property": "orbital make-up of the electronic states", "method": {"name": "r²SCAN+U (U = 2.3 eV on Co), with Löwdin's projections of the states", "program": "our DFT code", "known_error": "In our tests on eleven compounds of Cr to Ni, VASP's U, which acts on other orbitals than our DFT code's, gave the d states 1 to 9 points more of the valence edge, in one made the lowest empty state another band's, and moved the d states' centre up by up to 0.4 eV and the anion's p down by up to 0.6 in the five where those were compared, while another choice of orbitals often changes a share by 10 to 60% of itself."}, "notes": ["Our DFT code projects the states on free atoms' orbitals, made orthogonal by Löwdin's method, and our own script averages over energy, so counts and shares are approximate.", "A shell's centre is the mean energy of the middle 80% of its filled states, over all its element's atoms, and its marks are the means around their 10% and 90% points. Its count includes its share of the bonds, so a formally empty shell has one too.", "What a shell has below the lowest energy that is counted, as in the 2s bands of N, O and F, is left out, so its count can be short.", "Energies are from the valence-band top, and states are counted down to −12 eV. A shell may have gaps between its marks, so its centre is a mean and needn't be a level. Weight in a distant band can pull a mark far out, and the centre too.", "The U lowers the filled states of the shell that it acts on and raises the empty ones, so these figures depend on its size.", "The shares of the highest filled and the lowest empty state are means over any states that are degenerate with them. Those within 0.3 eV can differ, since a flatter band nearby can outweigh that state.", "The rest of the states lies in shells that aren't named, such as most elements' outer s, or in no orbital, as between the atoms. Most metals' empty p shells aren't projected on, so their neighbours' counts and shares take in part of that weight.", "The remaining notes are on the crystal's structure and ground state.", "In our tests on oxides, the gap in r²SCAN with a U missed measured ones by 0.5 eV on average, and was about as often too wide as too narrow.", "r²SCAN+U can choose the wrong magnetic order, or give one to a crystal that really has none."], "caution": "The crystal's structure or ground state is in some doubt; see the notes after the results.", "values": {"filled_shells": {"Co 3d": {"electrons_per_atom": 7.2, "centre_eV": -2.26, "lower_mark_eV": -5.0, "upper_mark_eV": -0.2}, "S 3p": {"electrons_per_atom": 1.2, "centre_eV": -6.76, "lower_mark_eV": -7.8, "upper_mark_eV": -3.5}, "O 2p": {"electrons_per_atom": 4.9, "centre_eV": -3.55, "lower_mark_eV": -7.7, "upper_mark_eV": -0.8}}, "shares_within_0.3_eV_of_the_valence_band_top_percent": {"Co 3d": 61, "O 2p": 37, "the rest": 2}, "shares_within_0.3_eV_of_the_conduction_band_bottom_percent": {"Co 3d": 95, "O 2p": 3, "S 3p": 1, "the rest": 1}, "shares_of_the_highest_filled_state_percent": {"Co 3d": 49, "O 2p": 49, "the rest": 2}, "shares_of_the_lowest_empty_state_percent": {"Co 3d": 95, "O 2p": 3, "the rest": 1}}, "structure": {"cell": {"a": 8.636, "b": 6.693, "c": 4.746}, "sites": [["Co", "4a", 0, 0, 0], ["S", "4c", 0.1792, 0.25, 0.4783], ["O", "4c", 0.1259, 0.25, 0.776], ["O", "4c", 0.3534, 0.25, 0.462], ["O", "8d", 0.126, 0.0665, 0.3409]], "relaxed_in": "r²SCAN+U (U = 2.3 eV on Co)", "starting_structure": "a measured one from the Crystallography Open Database"}, "ground_state": {"method": "r²SCAN+U", "program": "our DFT code", "energy_above_hull_meV_per_atom": 0, "magnetic_order": "antiferromagnetic"}, "notes_on_the_results": {"notes": ["The remaining notes are on the crystal's structure and ground state.", "The electrons with a U may settle in several states, and this is the lowest that a search found in this cell."]}, "run_times": {"this_property": ["Our DFT code, r²SCAN+U single point with density of states (24 atoms, 72 k-points, 756-point k-mesh for the density of states, spin-polarised): 2.1 min on 16 vCPUs (Intel Xeon)."]}}